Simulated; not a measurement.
{"formula": "Cs2PuBr6", "space_group": "Fm-3m", "property": "band gap", "method": {"name": "HSE06, without phonons or spin–orbit coupling", "program": "dft", "known_error": "We have no test on such magnets, and in our tests on four magnetic dioxides of actinides HSE06 missed the measured gap by 0.3 eV on average."}, "notes": ["Whether the gap is direct is judged in the zone of the magnetic cell, which is twice as large as the crystal's primitive cell and folds its bands.", "Spin–orbit coupling, which is left out, splits a partly filled f shell, and may change this gap markedly.", "The remaining notes are on the crystal's structure and ground state.", "A partly filled 5f shell has several states in r²SCAN, and a calculation can end in one that is up to 0.1 eV per atom above the lowest, with another gap and another ranking of the magnetic orders.", "r²SCAN puts the filled 5f levels of plutonium too high and the empty ones too low, so the real gap may be much wider than r²SCAN's, as it was by 1.5 to 2 eV in our tests of three dioxides.", "r²SCAN+rVV10 can choose the wrong magnetic order, or give one to a crystal that really has none."], "caution": "The crystal's structure or ground state is in some doubt; see the notes after the results.", "values": {"band_gap_eV": 2.36, "gap_type": "indirect", "least_direct_gap_eV": 2.39, "band_gap_with_spin_orbit_eV": null}, "structure": {"cell": {"a": 10.944}, "sites": [["Cs", "8c", 0.25, 0.25, 0.25], ["Pu", "4a", 0, 0, 0], ["Br", "24e", 0.2509, 0, 0]], "relaxed_in": "r²SCAN+rVV10", "starting_structure": "a calculated one from the Alexandria database"}, "ground_state": {"method": "r²SCAN+rVV10", "program": "dft", "energy_above_hull_meV_per_atom": 14, "band_gap_eV": 0.78, "band_gap_with_spin_orbit_eV": 0.88, "magnetic_order": "antiferromagnetic"}, "notes_on_the_results": {"notes": ["HSE06 with spin–orbit coupling isn't set up here for magnets. The change that the coupling makes in r²SCAN+rVV10 would leave a gap of 2.46 eV, but what it does to this partly filled shell there needn't hold in HSE06.", "The remaining notes are on the crystal's structure and ground state.", "The crystal lies 14 meV per atom above another structure of this formula, one built by analogy with a form of Cs₂PuCl₆, in space group P-3m1.", "The ground state's moments on plutonium are the spins alone, without the orbital moments that spin–orbit coupling brings. The real moments on plutonium, and their order, may be quite different, or they may vanish.", "In its magnetic order, a distortion strains the crystal by up to 0.5%, which is averaged out in the structure that is given."]}, "run_times": {"this_property": ["HSE06 single point with band energies (18 atoms, 16 k-points, bands at 2 k-points, spin-polarised): 5.4 min on 16 vCPUs (Intel Xeon).", "HSE06 single point with band energies (18 atoms, 16 k-points, bands at 2 k-points, spin-polarised): 6.6 min on 32 vCPUs (Intel Xeon).", "PBEsol+U single point, 2 runs (18 atoms, 4 k-points, spin-polarised): 10 to 63 s each on 4 vCPUs (AMD EPYC).", "PBEsol+U search for the lowest filling of the orbitals (18 atoms, 4 k-points, spin-polarised, light settings): 2.1 min on 4 vCPUs (Intel Xeon).", "Together these used 5.2 vCPU-hours."]}}